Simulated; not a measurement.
{"material": "amorphous Sb₁₉Ga₁₅Se₃₇Te₂₉", "family": "chalcogenide glasses", "design": {"Ge": 0, "As": 0, "Sb": 19, "Si": 0, "Ga": 15, "chalcogens": {"Se": 56, "Te": 44}}, "nominal_atomic_percent": {"Sb": 19, "Ga": 15, "Se": 36.96, "Te": 29.04}, "method": "One small cell of this glass, which a learned potential quenched from the melt. r²SCAN-D3 in the DFT code relaxed the atoms without spin, in a cell whose volume the potential had set, and HSE06 was run on the result. A gap lies between a cell's highest filled and lowest empty levels at Γ. The gap without tail states leaves about four orbitals per hundred atoms out of each band. The formation energy is from the elements' crystals, with no correction. The quench is many orders of magnitude faster than any real melt's, and the glass has no hydrogen or pores, so a deposited film may be denser or lighter. This composition may crystallise or unmix when it is really melted. In tests r²SCAN-D3 lowered the potential's resting cells by 20 to 75 meV/atom, so the potential's structures are approximate. No glass with Sb and without Ge was compared with measurements. In such selenides this potential has given Sb four Se at 2.72 Å, where measured Ge–Ga–Sb–Se glasses have three at 2.58 Å, so this network may be its artefact.", "check_against_measurements": "None of these values has been checked against measurements.", "atoms_in_the_cell": {"Ga": 13, "Sb": 15, "Se": 30, "Te": 23}, "shows_crystalline_order": false, "formation_energy_ev_per_atom": -0.271, "relaxation": {"converged": true, "steps": 24, "energy_change_ev": -2.63, "largest_force_left_ev_per_angstrom": 0.05}, "structure_from_the_learned_potential": {"cubic_cell_side_angstrom": 13.608, "positions_angstrom": {"Ga": [[9.814, 0.206, 11.267], [11.742, 3.42, 11.439], [0.513, 2.115, 6.693], [0.97, 2.943, 2.894], [5.289, 3.639, 11.959], [12.188, 10.888, 11.453], [12.0, 4.864, 4.851], [8.771, 3.592, 12.484], [13.259, 0.585, 9.739], [7.405, 12.395, 8.486], [2.26, 13.357, 1.976], [1.884, 3.503, 9.884], [10.562, 12.31, 7.954]], "Sb": [[4.128, 10.235, 11.281], [6.279, 12.394, 1.145], [8.798, 13.209, 4.686], [13.416, 6.004, 7.943], [7.367, 9.822, 3.941], [7.874, 9.947, 10.85], [8.393, 6.925, 6.497], [13.408, 8.816, 5.169], [2.679, 8.987, 0.962], [5.48, 3.931, 8.48], [9.103, 8.972, 0.715], [10.344, 0.907, 1.259], [12.824, 11.098, 1.515], [2.116, 5.089, 13.476], [3.764, 13.524, 8.365]], "Se": [[6.96, 4.989, 13.01], [1.935, 7.39, 8.855], [12.293, 2.038, 8.176], [6.342, 8.692, 5.991], [12.839, 2.552, 4.582], [1.876, 1.143, 10.474], [8.932, 10.515, 8.097], [9.301, 12.153, 2.32], [12.673, 11.88, 9.186], [9.707, 3.771, 10.279], [3.076, 3.249, 3.986], [12.081, 1.027, 11.83], [5.789, 12.674, 6.795], [6.461, 12.2, 10.681], [6.096, 2.15, 10.247], [11.142, 12.75, 5.668], [6.801, 9.612, 13.287], [0.339, 11.685, 12.887], [8.324, 1.182, 12.993], [1.21, 11.555, 3.124], [2.306, 8.475, 12.057], [3.72, 5.029, 10.664], [0.423, 5.012, 1.856], [9.982, 11.572, 12.178], [0.593, 1.282, 1.248], [9.196, 0.525, 8.917], [2.034, 3.794, 7.487], [5.183, 11.132, 3.145], [13.588, 4.782, 10.787], [0.397, 6.208, 5.253]], "Te": [[9.746, 7.409, 12.003], [3.914, 0.856, 3.93], [10.986, 3.963, 0.323], [10.333, 8.313, 4.433], [7.206, 2.833, 6.412], [10.596, 4.782, 7.04], [6.132, 1.464, 2.244], [7.245, 7.475, 2.29], [2.762, 10.971, 8.973], [10.644, 6.007, 2.949], [6.929, 5.099, 4.891], [7.39, 5.946, 9.228], [5.725, 8.358, 9.658], [13.576, 8.353, 1.636], [3.631, 2.726, 0.121], [12.295, 8.244, 11.443], [2.691, 9.339, 5.393], [9.259, 2.156, 3.506], [3.74, 12.702, 13.466], [3.914, 6.537, 1.508], [1.784, 13.463, 6.328], [3.482, 7.164, 6.887], [12.286, 8.627, 7.768]]}}, "structure_relaxed_by_dft": {"cubic_cell_side_angstrom": 13.608, "positions_angstrom": {"Ga": [[9.834, 0.283, 11.193], [11.8, 3.5, 11.577], [0.551, 2.025, 6.641], [0.885, 2.87, 2.886], [5.329, 3.581, 11.858], [12.217, 10.996, 11.391], [11.75, 4.854, 4.95], [8.774, 3.739, 12.532], [13.336, 0.587, 9.811], [7.471, 12.538, 8.472], [2.34, 13.201, 2.054], [1.948, 3.32, 10.043], [10.643, 12.322, 7.9]], "Sb": [[3.967, 9.995, 11.161], [6.382, 12.462, 0.923], [9.023, 13.213, 4.652], [13.456, 5.494, 8.206], [7.482, 10.259, 4.151], [7.884, 9.99, 10.742], [8.407, 6.574, 6.47], [13.068, 8.567, 6.229], [2.324, 9.169, 0.603], [5.446, 3.985, 8.414], [9.138, 9.167, 0.824], [10.29, 1.113, 1.18], [12.914, 11.44, 1.453], [2.44, 5.157, 0.127], [3.859, 13.488, 8.296]], "Se": [[6.849, 4.967, 13.087], [1.762, 7.328, 8.432], [12.387, 1.998, 8.202], [6.12, 9.378, 6.18], [12.796, 2.626, 4.642], [1.932, 1.01, 10.645], [8.899, 10.642, 7.901], [9.284, 12.193, 2.282], [12.753, 11.84, 9.146], [9.811, 4.007, 10.405], [2.983, 3.16, 4.012], [12.044, 1.078, 11.822], [5.968, 13.087, 6.718], [6.45, 12.171, 10.608], [6.26, 2.202, 10.11], [11.379, 12.684, 5.629], [6.865, 9.77, 13.289], [0.405, 11.818, 12.72], [8.347, 1.249, 12.877], [1.376, 11.2, 3.009], [2.116, 8.259, 11.717], [3.721, 4.905, 10.65], [0.47, 4.924, 1.764], [10.012, 11.624, 12.086], [0.513, 0.998, 1.453], [9.303, 0.577, 8.839], [2.095, 3.639, 7.615], [5.377, 11.426, 3.072], [0.17, 4.73, 11.023], [0.139, 6.163, 5.478]], "Te": [[9.795, 7.38, 12.273], [3.983, 0.836, 3.894], [10.895, 3.965, 0.495], [10.893, 8.6, 4.443], [6.548, 2.626, 6.098], [10.086, 4.363, 6.879], [5.868, 1.932, 1.906], [7.481, 7.85, 2.707], [2.892, 10.822, 8.73], [10.705, 6.167, 2.97], [6.369, 5.214, 5.019], [7.468, 6.125, 9.2], [5.698, 8.387, 9.31], [13.075, 8.535, 1.109], [3.742, 2.452, 0.109], [12.424, 8.28, 11.731], [3.811, 8.79, 5.229], [9.028, 2.217, 3.425], [3.725, 12.566, 13.483], [3.825, 7.039, 1.639], [1.898, 13.388, 6.161], [3.515, 6.498, 6.659], [11.616, 7.907, 8.625]]}}, "run_times": ["a learned potential's quench at 0.5 K/ps in LAMMPS, 4 melts to a run, 4 runs (399 to 400 atoms): 4,772 to 7,339 s each on 4 vCPUs (AMD EPYC).", "a learned potential's quench of 6 small cells in LAMMPS (82 atoms): 211 s on 4 vCPUs (Intel Xeon).", "r²SCAN-D3 relaxation, 6 runs (78 to 82 atoms): 267 to 530 s each on 16 vCPUs (AMD EPYC, Intel Xeon).", "r²SCAN-D3 single point, 6 runs (78 to 82 atoms): 10 to 25 s each on 16 vCPUs (AMD EPYC, Intel Xeon).", "HSE06 single point, 6 runs (78 to 82 atoms): 27 to 54 s each on 16 vCPUs (AMD EPYC, Intel Xeon)."]}